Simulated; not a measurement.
{"formula": "BaAgGaF6", "space_group": "P312", "property": "band gap", "method": {"name": "HSE06, without phonons or spin–orbit coupling, but for the values that name the coupling", "program": "dft", "known_error": "In our tests on ten ionic halides to which it gave 4 to 6 eV, HSE06 was 1.1 to 2.6 eV narrower than the measured band gap."}, "structure": {"cell": {"a": 5.794, "c": 5.236}, "sites": [["Ag", "1a", 0, 0, 0], ["Ba", "1d", "1/3", "2/3", 0.5], ["Ga", "1e", "2/3", "1/3", 0], ["F", "6l", 0.4003, 0.0627, 0.7918]], "relaxed_in": "r²SCAN", "starting_structure": "a calculated one from the Alexandria database"}, "values": {"band_gap_eV": 4.79, "gap_type": "indirect, but nearly direct", "valence_top_at": "A", "conduction_bottom_at": "Γ", "least_direct_gap_eV": 4.81, "least_direct_gap_at": "Γ", "band_gap_with_spin_orbit_eV": 4.69}, "ground_state": {"method": "r²SCAN", "program": "dft", "energy_above_hull_meV_per_atom": 51, "band_gap_eV": 3.26, "magnetic_order": "none"}, "notes_on_the_results": {"notes": ["The gap with spin–orbit coupling is HSE06's, less the 0.10 eV that the coupling takes from the gap in r²SCAN on this structure."]}, "run_times": {"this_property": ["HSE06 single point (9 atoms, 4×4×4 k-mesh): 14 s on 16 vCPUs (AMD EPYC).", "r²SCAN+SOC single point with band energies (9 atoms, 80 k-points, with a search for the band edges over many further k-points): 17 s on 16 vCPUs (AMD EPYC).", "Together these used 8.3 vCPU-minutes.", "Of these, the runs added for a study of the band edges with spin–orbit coupling (methods run: r²SCAN+SOC) used 4.5 vCPU-minutes.", "A calculation may also rest on runs that weren't added for it."]}}